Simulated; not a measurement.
{"formula": "Ti2Ta4Nb", "space_group": "P-1", "property": "electric field gradients and quadrupole couplings", "method": {"name": "r²SCAN", "program": "dft", "known_error": "In our tests on 74 crystals, 83 quadrupole couplings of various elements lay typically 10% from the measured ones, and within 25% four times in five, though small ones can be far off."}, "notes": ["The gradients are for atoms at rest. Vzz is the tensor's principal value of largest size. A coupling is the size of eQVzz/h, for the isotope's tabulated quadrupole moment Q (Stone, IAEA, INDC(NDS)-0833, 2021). A site's number counts its element's sites in the structure's order.", "Spin–orbit coupling is left out, which can move the gradients at and beside Ta. In our tests it moved some heavy elements' by next to nothing, and Bi's in Bi₂Se₃ by over half."], "caution": "Some of these results are doubtful; see the notes after them.", "values": {"sites": {"Ti": {"Vzz_1e21_V_per_m2": -1.87, "asymmetry": 0.71, "isotope": "49Ti", "quadrupole_coupling_size_MHz": 11.2, "highest_NQR_line_MHz": 2.26}, "Ta1": {"Vzz_1e21_V_per_m2": 5.53, "asymmetry": 0.37, "isotope": "181Ta", "quadrupole_coupling_size_MHz": 424, "highest_NQR_line_MHz": 89.6}, "Ta2": {"Vzz_1e21_V_per_m2": 6.97, "asymmetry": 0.61, "isotope": "181Ta", "quadrupole_coupling_size_MHz": 535, "highest_NQR_line_MHz": 110}, "Nb": {"Vzz_1e21_V_per_m2": 2.87, "asymmetry": 0.61, "Vzz_axis": "at 12° to its shortest bond (to Ti)", "isotope": "93Nb", "quadrupole_coupling_size_MHz": 22.2, "highest_NQR_line_MHz": 3.59}}}, "structure": {"cell": {"a": 2.85, "b": 7.133, "c": 7.194, "alpha": 118.89, "beta": 97.57, "gamma": 96.03}, "sites": [["Ti", "2i", 0.5014, 0.7199, 0.5707], ["Ta", "2i", 0.1396, 0.5711, 0.8543], ["Ta", "2i", 0.2561, 0.1388, 0.7162], ["Nb", "1a", 0, 0, 0]], "relaxed_in": "r²SCAN", "starting_structure": "a calculated one from the Alexandria database"}, "ground_state": {"method": "r²SCAN", "program": "dft", "energy_above_hull_meV_per_atom": 44, "magnetic_order": "none"}, "notes_on_the_results": {"notes": ["By Löwdin's projections, Nb's d orbitals hold 4.54 electrons, and dxy + dx²−y² − (dxz + dyz)/2 − dz² is −0.02, with z along the axis of Vzz. These counts move charge from anions to cations, so they compare only between sites with like neighbours, and to about 0.03 electron. A positive imbalance makes Vzz more positive, but uneven p orbitals, which aren't counted, often outweigh it.", "At Ti, Ta1 and Ta2, a coarser mesh of k-points may change the gradient by up to a quarter, or by 0.04 × 10²¹ V/m² where it is small."]}, "run_times": {"this_property": ["r²SCAN single point with electric field gradients, 2 runs (7 atoms): 21 s (1,584 k-points) and 51 s (3,520 k-points) on 16 vCPUs (AMD EPYC).", "r²SCAN single point (7 atoms, 833 k-points): 23 s on 16 vCPUs (AMD EPYC).", "Together these used 25 vCPU-minutes."]}}